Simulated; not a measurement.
{"series": "Exchange of hydroxide, oxide or water for HF, to give M(VI) with 7 × fluoride, at a net charge of −1", "what_changes": "the element M", "about": "These values are gathered from the members' own records, and the series may have further members that aren't given here. A pair of members is compared in the methods that have both. The methods disagree on it if two put it in opposite orders, each by more than any stated margin, and it's otherwise too close to tell if one is within that margin. Signs are counted likewise. A percentage is null where the mean size is within the margin. Agreement between methods doesn't show that they're right.", "quantities": [{"quantity": "log₁₀ K of exchange, with no outer waters", "methods_and_checks": ["Single points in def2-TZVPD and SMD water, with any CCSD(T) in a local approximation (DLPNO) and near its basis limit, on B3LYP-D4's structures and vibrations of the lowest forms that a learned potential proposed, at 25 °C. Each species' form was chosen by ωB97M-V, allowing for outer waters, and so needn't be its lowest without them, or in another method. We found too few measured constants of this sort to check it. As a rough guide, this is the check of our binding constants. Against 553 binding constants that were measured, or follow from measured constants, ωB97M-V's values with no outer waters were 9.3 powers of ten off on average (185% of their mean size), with a mean error of +9.3.", "The local approximation can err more for a metal's oxo ions than for other species. On seven such reactions it was within 0.04 eV of canonical CCSD(T) for four, and off by 1.0, 2.2 and 2.3 powers of ten for the rest, the last being for HMnO₄'s pKa with no outer waters, which it puts at −2.0 against the canonical −4.3 (about 50% off)."], "members": [{"member": "Mo", "note": "[MoF₆(OH)]⁻ + HF ⇌ [MoF₇]⁻ + H₂O.", "ωB97M-V": 0.6, "PBE0-D3(BJ)": 0.6, "r²SCAN-D4": 1.7, "LC-ωPBE-D3(BJ)": 1.4, "CCSD(T)": -0.3}, {"member": "W", "note": "[WF₆(OH)]⁻ + HF ⇌ [WF₇]⁻ + H₂O.", "ωB97M-V": 2.1, "PBE0-D3(BJ)": 1.9, "r²SCAN-D4": 2.9, "LC-ωPBE-D3(BJ)": 2.7, "CCSD(T)": 1.5}], "agreement": {"margin": 0.5, "all methods": {"on_each_member's_sign": {"agree": 1, "disagree": 0, "too_close_to_tell": 1}, "on_each_pair's_order": {"agree": 1, "disagree": 0}}, "PBE0-D3(BJ) against ωB97M-V": {"on_each_member's_sign": {"agree": 2, "disagree": 0}, "on_each_pair's_order": {"agree": 1, "disagree": 0}, "mean_difference": -0.1, "mean_absolute_difference_as_percent_of_the_mean_size": 7.4, "mean_absolute_difference_in_changes_between_members_as_percent_of_their_mean_size": 13.3}, "r²SCAN-D4 against ωB97M-V": {"on_each_member's_sign": {"agree": 2, "disagree": 0}, "on_each_pair's_order": {"agree": 1, "disagree": 0}, "mean_difference": 0.95, "mean_absolute_difference_as_percent_of_the_mean_size": 70.4, "mean_absolute_difference_in_changes_between_members_as_percent_of_their_mean_size": 20.0}, "LC-ωPBE-D3(BJ) against ωB97M-V": {"on_each_member's_sign": {"agree": 2, "disagree": 0}, "on_each_pair's_order": {"agree": 1, "disagree": 0}, "mean_difference": 0.7, "mean_absolute_difference_as_percent_of_the_mean_size": 51.9, "mean_absolute_difference_in_changes_between_members_as_percent_of_their_mean_size": 13.3}, "CCSD(T) against ωB97M-V": {"on_each_member's_sign": {"agree": 1, "disagree": 0, "too_close_to_tell": 1}, "on_each_pair's_order": {"agree": 1, "disagree": 0}, "mean_difference": -0.75, "mean_absolute_difference_as_percent_of_the_mean_size": 55.6, "mean_absolute_difference_in_changes_between_members_as_percent_of_their_mean_size": 20.0}}}, {"quantity": "the product's shortest bond from the centre to that ligand, in Å", "methods_and_checks": ["B3LYP-D4 in C-PCM water, with no outer waters. Each species' form was chosen by ωB97M-V, allowing for outer waters, and so needn't be its lowest without them, or in another method."], "members": [{"member": "Mo", "note": "In [MoF₇]⁻.", "B3LYP-D4": 1.881}, {"member": "W", "note": "In [WF₇]⁻.", "B3LYP-D4": 1.898}]}]}